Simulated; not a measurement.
{"material": "amorphous Ta₀.₉Sc₀.₁O₂.₄ on Ga₂AsP", "family": "amorphous insulators on silicon, germanium and other cubic channels", "design": {"channel": "Ga2AsP", "host": "Ta", "guest": "Sc", "share": 0.1, "nitrogen": 0}, "what": "one periodic stack of amorphous Ta₀.₉Sc₀.₁O₂.₄ and Ga₂AsP(001), with two interfaces", "formula": "Ga48Sc4Ta32As20O98P20", "method": "A stack is periodic, with two abrupt interfaces on Ga₂AsP(001), and has no native oxide, interlayer, hydrogen or fixed charge. Both of the channel's faces end in Ga. The insulator has just enough extra anions to take the electrons of the faces' cut bonds. The channel is an unstrained, ordered cell of eight atoms, and not a random alloy. The insulator was melted and quenched between the faces by the learned potential PET-MAD, with every mass set to 25 u, under restraints that keep the channel whole, its back bonds free of anions, the anions apart and the film unpolarised. Then r²SCAN relaxed it for up to about eight steps at one k-point, with the channel's inner planes held, and lined up the two sides by the potentials at their atoms. The insulator's edges are medians over 6 cells of the glass alone, which PET-MAD quenched and r²SCAN relaxed. They are from PBE0 with 1/ε∞ of exact exchange, in one snapshot of PET-MAD's zero-point and 300 K vibrations. The channel's edges are HSE06's at r²SCAN's lattice, with the valence edge raised as spin–orbit coupling raises r²SCAN's. The code is our DFT code, but for the channel's lattice and spin–orbit shift and the glass's ε∞, which are VASP's.", "check_against_measurements": {"summary": "This method failed its check, against internal photoemission from one group on 12 channels and photoemission from seven groups on silicon. Between channels, a change in the insulator's conduction edge over the channel's valence edge was 0.68 eV off (root mean square), where 0.5 was allowed and predicting no change gives 0.70. A change of insulator was 0.69 eV off for electrons, against 0.64, and 0.87 for holes, against 0.92. Without silica, both were about twice as far off as predicting no change. Against internal photoemission, the conduction edges of insulators other than silica lay 0.5 eV too low on silicon, on average, and 0.5 eV too high on germanium. Barriers for holes were 0.7 eV too high on average, and Al₂O₃'s and HfO₂'s on silicon 0.9 to 2.3 eV too high. Nine of the alloy channels weren't compared, SiGe among them. The channel's gap, which the barrier for electrons subtracts, is unchecked, as are the density, the permittivity and the bonds.", "properties": {}}, "caveats": ["The potential feels no long-range field, and it sets where the ions near the interface end up, and so the interface's dipole. Melting eight pairs again in r²SCAN moved their mean barriers by up to 0.7 eV, and the standard errors leave that out.", "A stack has a gap if r²SCAN gives it over 0.3 eV at its one k-point. The others are averaged in, and the mean is unsound if they are the majority.", "By our own rule, a cell is partly crystallised if its cations' strongest Bragg peak is over half a perfect crystal's. Glassy ones have 0.15 to 0.4 of it, and some lie between.", "The hybrid's gaps of these glasses can miss those of real films by about 2 eV either way. Silica's is 9.9 eV against a measured 8.9 (Afanas'ev and Stesmans, 2000)."], "this_stack": {"electron_barrier_ev": 1.221, "hole_barrier_ev": 2.538, "r2scan_gap_at_one_k_point_ev": 2.065}, "mean_of_all_stacks": {"electron_barrier_ev": 0.816, "hole_barrier_ev": 2.943, "percent_with_a_gap": 100.0}, "partly_crystallised": false, "strongest_bragg_peak_of_the_cations": 0.233, "mean_atom_of_the_channel_faces": {"bonds_to_insulator_anions": 2.125, "bonds_to_insulator_cations": 0.062, "bonds_along_the_face": 0.0, "share_with_under_four_bonds": 0.0}, "largest_force_left_ev_angstrom": 0.063, "quench_ps": 13.8, "structure_from_learned_potential": {"lattice_angstrom": [[11.115, 0.0, 0.0], [0.0, 11.115, 0.0], [0.0, 0.0, 31.827]], "sites_fractional": [["Ga", 0.0145, 0.022, 0.4514], ["Ga", 0.2517, 0.2324, 0.4383], ["Ga", 0.9619, 0.5081, 0.4423], ["Ga", 0.258, 0.7847, 0.4308], ["Ga", 0.4679, 0.9791, 0.4275], ["Ga", 0.7561, 0.29, 0.4359], ["Ga", 0.5256, 0.5307, 0.4343], ["Ga", 0.7419, 0.7568, 0.4364], ["P", 0.1185, 0.3789, 0.4037], ["As", 0.371, 0.1305, 0.386], ["P", 0.1163, 0.8903, 0.3913], ["As", 0.3764, 0.6346, 0.3936], ["P", 0.6234, 0.3867, 0.3892], ["As", 0.8755, 0.1301, 0.4008], ["P", 0.6197, 0.8741, 0.392], ["As", 0.8772, 0.6408, 0.3906], ["Ga", 0.0046, 0.2514, 0.3533], ["Ga", 0.2414, 0.9997, 0.347], ["Ga", 0.0124, 0.757, 0.3482], ["Ga", 0.2427, 0.4987, 0.3533], ["Ga", 0.5089, 0.2547, 0.3475], ["Ga", 0.7473, 0.0051, 0.3517], ["Ga", 0.5063, 0.7484, 0.3475], ["Ga", 0.7502, 0.5082, 0.3482], ["P", 0.125, 0.125, 0.3056], ["As", 0.375, 0.375, 0.3056], ["P", 0.125, 0.625, 0.3056], ["As", 0.375, 0.875, 0.3056], ["P", 0.625, 0.125, 0.3056], ["As", 0.875, 0.375, 0.3056], ["P", 0.625, 0.625, 0.3056], ["As", 0.875, 0.875, 0.3056], ["Ga", 0.0044, 0.0, 0.2619], ["Ga", 0.2456, 0.25, 0.2619], ["Ga", 0.0044, 0.5, 0.2619], ["Ga", 0.2456, 0.75, 0.2619], ["Ga", 0.5044, 0.0, 0.2619], ["Ga", 0.7456, 0.25, 0.2619], ["Ga", 0.5044, 0.5, 0.2619], ["Ga", 0.7456, 0.75, 0.2619], ["P", 0.125, 0.375, 0.2183], ["As", 0.375, 0.125, 0.2183], ["P", 0.125, 0.875, 0.2183], ["As", 0.375, 0.625, 0.2183], ["P", 0.625, 0.375, 0.2183], ["As", 0.875, 0.125, 0.2183], ["P", 0.625, 0.875, 0.2183], ["As", 0.875, 0.625, 0.2183], ["Ga", 0.0044, 0.25, 0.1746], ["Ga", 0.2456, 0.0, 0.1746], ["Ga", 0.0044, 0.75, 0.1746], ["Ga", 0.2456, 0.5, 0.1746], ["Ga", 0.5044, 0.25, 0.1746], ["Ga", 0.7456, 0.0, 0.1746], ["Ga", 0.5044, 0.75, 0.1746], ["Ga", 0.7456, 0.5, 0.1746], ["P", 0.125, 0.125, 0.131], ["As", 0.375, 0.375, 0.131], ["P", 0.125, 0.625, 0.131], ["As", 0.375, 0.875, 0.131], ["P", 0.625, 0.125, 0.131], ["As", 0.875, 0.375, 0.131], ["P", 0.625, 0.625, 0.131], ["As", 0.875, 0.875, 0.131], ["Ga", 0.0035, 0.0026, 0.0849], ["Ga", 0.2485, 0.2424, 0.0879], ["Ga", 0.9979, 0.5091, 0.0872], ["Ga", 0.2439, 0.7465, 0.088], ["Ga", 0.5037, 0.0063, 0.0862], ["Ga", 0.744, 0.2492, 0.0863], ["Ga", 0.5079, 0.5006, 0.086], ["Ga", 0.7422, 0.753, 0.0879], ["P", 0.1213, 0.3723, 0.05], ["As", 0.3746, 0.1253, 0.0393], ["P", 0.1257, 0.8642, 0.0427], ["As", 0.3736, 0.6254, 0.0429], ["P", 0.6252, 0.3738, 0.0403], ["As", 0.866, 0.1259, 0.0402], ["P", 0.6335, 0.8859, 0.0444], ["As", 0.8644, 0.6342, 0.0409], ["Ga", 0.9824, 0.283, 0.0038], ["Ga", 0.262, 0.9729, 0.9992], ["Ga", 0.9787, 0.7738, 0.9955], ["Ga", 0.2632, 0.4653, 0.0076], ["Ga", 0.4886, 0.2682, 0.994], ["Ga", 0.757, 0.9811, 0.9877], ["Ga", 0.4882, 0.7802, 0.0073], ["Ga", 0.7505, 0.4935, 0.9957], ["O", 0.1936, 0.9641, 0.743], ["O", 0.2052, 0.6793, 0.4716], ["O", 0.4145, 0.8806, 0.6027], ["O", 0.9083, 0.9108, 0.9712], ["O", 0.8253, 0.0435, 0.6828], ["O", 0.4069, 0.5587, 0.9322], ["O", 0.9898, 0.6697, 0.9479], ["O", 0.1184, 0.4567, 0.8893], ["O", 0.171, 0.2115, 0.753], ["O", 0.9635, 0.8784, 0.6342], ["O", 0.6384, 0.1168, 0.7249], ["O", 0.8243, 0.4266, 0.4657], ["Ta", 0.0256, 0.3984, 0.841], ["O", 0.9271, 0.0835, 0.4975], ["O", 0.3855, 0.0567, 0.5311], ["O", 0.6379, 0.972, 0.9449], ["O", 0.3811, 0.5884, 0.5976], ["Ta", 0.5606, 0.9693, 0.7383], ["O", 0.1598, 0.4896, 0.9621], ["O", 0.3553, 0.4616, 0.8594], ["Ta", 0.6905, 0.4966, 0.5043], ["O", 0.5853, 0.1528, 0.5525], ["O", 0.5445, 0.0549, 0.8813], ["Ta", 0.7655, 0.7673, 0.7468], ["O", 0.9229, 0.7981, 0.7451], ["O", 0.8864, 0.2525, 0.5604], ["O", 0.2532, 0.0457, 0.6627], ["Ta", 0.7994, 0.1778, 0.7253], ["Ta", 0.0855, 0.728, 0.5087], ["Ta", 0.3927, 0.6965, 0.7522], ["O", 0.2035, 0.2673, 0.6452], ["Ta", 0.7998, 0.9322, 0.6419], ["Ta", 0.4724, 0.4365, 0.8203], ["O", 0.5786, 0.2112, 0.9504], ["O", 0.7792, 0.0445, 0.8623], ["Sc", 0.2917, 0.4143, 0.9154], ["O", 0.275, 0.0937, 0.8222], ["O", 0.5893, 0.5221, 0.8669], ["O", 0.4817, 0.9569, 0.6847], ["O", 0.962, 0.2185, 0.7037], ["O", 0.6483, 0.2846, 0.4807], ["Ta", 0.7646, 0.8091, 0.5439], ["O", 0.1213, 0.0618, 0.5472], ["O", 0.4723, 0.258, 0.8367], ["O", 0.528, 0.4825, 0.4914], ["O", 0.9471, 0.7722, 0.5566], ["O", 0.8207, 0.1068, 0.945], ["O", 0.7103, 0.2775, 0.8813], ["Ta", 0.1988, 0.3737, 0.7712], ["O", 0.7534, 0.3403, 0.7258], ["O", 0.8367, 0.9747, 0.5735], ["O", 0.1387, 0.6611, 0.5632], ["Ta", 0.7801, 0.4845, 0.7592], ["O", 0.7212, 0.6439, 0.5332], ["O", 0.9632, 0.378, 0.6302], ["Ta", 0.5182, 0.1901, 0.499], ["Ta", 0.9175, 0.0775, 0.8329], ["O", 0.5124, 0.7716, 0.8836], ["O", 0.8744, 0.4325, 0.806], ["O", 0.2672, 0.7614, 0.7823], ["O", 0.9506, 0.245, 0.8473], ["O", 0.0141, 0.0414, 0.8857], ["O", 0.1443, 0.4156, 0.7154], ["Ta", 0.2404, 0.997, 0.5104], ["O", 0.1684, 0.1005, 0.4634], ["Ta", 0.0663, 0.5596, 0.6958], ["O", 0.9027, 0.4789, 0.8862], ["Ta", 0.3718, 0.532, 0.6543], ["O", 0.5364, 0.7891, 0.7432], ["O", 0.7905, 0.8303, 0.486], ["O", 0.4451, 0.0123, 0.7757], ["O", 0.1468, 0.9968, 0.9596], ["O", 0.3809, 0.1707, 0.7178], ["O", 0.7623, 0.6449, 0.7876], ["Ta", 0.5491, 0.6177, 0.9165], ["O", 0.7548, 0.5145, 0.6281], ["O", 0.3513, 0.9771, 0.8975], ["O", 0.4128, 0.3669, 0.654], ["Ta", 0.694, 0.651, 0.6534], ["O", 0.0684, 0.8866, 0.4843], ["Sc", 0.7427, 0.4296, 0.8549], ["Ta", 0.9479, 0.0971, 0.555], ["O", 0.9812, 0.6115, 0.4874], ["O", 0.0374, 0.2197, 0.9541], ["O", 0.8484, 0.1405, 0.7784], ["O", 0.6622, 0.6184, 0.452], ["O", 0.3265, 0.7821, 0.6968], ["O", 0.9235, 0.5144, 0.7256], ["O", 0.7449, 0.7675, 0.6083], ["Ta", 0.3541, 0.2027, 0.6613], ["O", 0.5336, 0.6331, 0.6529], ["O", 0.4589, 0.5924, 0.793], ["O", 0.9811, 0.6326, 0.6454], ["O", 0.6756, 0.5388, 0.9473], ["O", 0.3639, 0.3848, 0.7746], ["O", 0.2441, 0.8412, 0.5318], ["Ta", 0.3845, 0.1356, 0.8658], ["O", 0.7053, 0.4094, 0.5538], ["O", 0.1155, 0.6851, 0.7251], ["O", 0.3125, 0.2356, 0.903], ["O", 0.2051, 0.5505, 0.6533], ["Ta", 0.0417, 0.7469, 0.6095], ["Sc", 0.3098, 0.734, 0.5783], ["Ta", 0.8032, 0.3592, 0.6024], ["O", 0.1991, 0.8067, 0.6237], ["O", 0.3404, 0.9115, 0.4581], ["Ta", 0.6806, 0.1366, 0.9096], ["O", 0.7381, 0.8163, 0.6833], ["O", 0.5616, 0.7521, 0.957], ["O", 0.0028, 0.9534, 0.8069], ["Ta", 0.0004, 0.0583, 0.9418], ["O", 0.3918, 0.8897, 0.9744], ["O", 0.3615, 0.3633, 0.9772], ["Ta", 0.0382, 0.2442, 0.6533], ["Ta", 0.5299, 0.0142, 0.5825], ["O", 0.4412, 0.1268, 0.6191], ["O", 0.3794, 0.5648, 0.7135], ["O", 0.6142, 0.8928, 0.5474], ["Ta", 0.3372, 0.9022, 0.6586], ["O", 0.3739, 0.2583, 0.4778], ["O", 0.9043, 0.4214, 0.9756], ["O", 0.7086, 0.9185, 0.7657], ["O", 0.0943, 0.4946, 0.7957], ["O", 0.5567, 0.0624, 0.4664], ["Sc", 0.0973, 0.8314, 0.769], ["Ta", 0.2826, 0.0871, 0.7628], ["Ta", 0.49, 0.9046, 0.9193], ["O", 0.7179, 0.6102, 0.7123], ["O", 0.6461, 0.4246, 0.7966], ["Ta", 0.0057, 0.5095, 0.9353], ["O", 0.1602, 0.3039, 0.8252], ["O", 0.649, 0.998, 0.6223], ["O", 0.7333, 0.2538, 0.6344], ["O", 0.9984, 0.1234, 0.6175]]}, "structure_after_r2scan": {"lattice_angstrom": [[11.115, 0.0, 0.0], [0.0, 11.115, 0.0], [0.0, 0.0, 31.827]], "sites_fractional": [["Ga", 0.0157, 0.0069, 0.4499], ["Ga", 0.2493, 0.223, 0.4398], ["Ga", 0.963, 0.4959, 0.4422], ["Ga", 0.2576, 0.7743, 0.4304], ["Ga", 0.4657, 0.9709, 0.4277], ["Ga", 0.7538, 0.2812, 0.435], ["Ga", 0.5241, 0.5212, 0.4344], ["Ga", 0.7409, 0.7453, 0.436], ["P", 0.1181, 0.3717, 0.4042], ["As", 0.3694, 0.1249, 0.3868], ["P", 0.1157, 0.8831, 0.3914], ["As", 0.378, 0.6284, 0.3933], ["P", 0.6217, 0.3808, 0.3889], ["As", 0.8755, 0.1247, 0.4006], ["P", 0.6196, 0.8686, 0.3925], ["As", 0.8778, 0.6322, 0.391], ["Ga", 0.0033, 0.2482, 0.3531], ["Ga", 0.2387, 0.9969, 0.347], ["Ga", 0.0084, 0.7525, 0.348], ["Ga", 0.2407, 0.4956, 0.3531], ["Ga", 0.5055, 0.2504, 0.3474], ["Ga", 0.7459, 0.0031, 0.3518], ["Ga", 0.5055, 0.7463, 0.3474], ["Ga", 0.7476, 0.5051, 0.3481], ["P", 0.125, 0.125, 0.3056], ["As", 0.375, 0.375, 0.3056], ["P", 0.125, 0.625, 0.3056], ["As", 0.375, 0.875, 0.3056], ["P", 0.625, 0.125, 0.3056], ["As", 0.875, 0.375, 0.3056], ["P", 0.625, 0.625, 0.3056], ["As", 0.875, 0.875, 0.3056], ["Ga", 0.0044, 0.0, 0.2619], ["Ga", 0.2456, 0.25, 0.2619], ["Ga", 0.0044, 0.5, 0.2619], ["Ga", 0.2456, 0.75, 0.2619], ["Ga", 0.5044, 0.0, 0.2619], ["Ga", 0.7456, 0.25, 0.2619], ["Ga", 0.5044, 0.5, 0.2619], ["Ga", 0.7456, 0.75, 0.2619], ["P", 0.125, 0.375, 0.2183], ["As", 0.375, 0.125, 0.2183], ["P", 0.125, 0.875, 0.2183], ["As", 0.375, 0.625, 0.2183], ["P", 0.625, 0.375, 0.2183], ["As", 0.875, 0.125, 0.2183], ["P", 0.625, 0.875, 0.2183], ["As", 0.875, 0.625, 0.2183], ["Ga", 0.0044, 0.25, 0.1746], ["Ga", 0.2456, 0.0, 0.1746], ["Ga", 0.0044, 0.75, 0.1746], ["Ga", 0.2456, 0.5, 0.1746], ["Ga", 0.5044, 0.25, 0.1746], ["Ga", 0.7456, 0.0, 0.1746], ["Ga", 0.5044, 0.75, 0.1746], ["Ga", 0.7456, 0.5, 0.1746], ["P", 0.125, 0.125, 0.131], ["As", 0.375, 0.375, 0.131], ["P", 0.125, 0.625, 0.131], ["As", 0.375, 0.875, 0.131], ["P", 0.625, 0.125, 0.131], ["As", 0.875, 0.375, 0.131], ["P", 0.625, 0.625, 0.131], ["As", 0.875, 0.875, 0.131], ["Ga", 0.0061, 0.0006, 0.0852], ["Ga", 0.2506, 0.2405, 0.088], ["Ga", 0.0004, 0.5073, 0.0875], ["Ga", 0.2464, 0.7442, 0.0882], ["Ga", 0.5051, 0.0051, 0.0865], ["Ga", 0.7441, 0.249, 0.0868], ["Ga", 0.5094, 0.4997, 0.0863], ["Ga", 0.744, 0.7511, 0.0881], ["P", 0.1246, 0.3715, 0.0504], ["As", 0.3778, 0.1242, 0.0393], ["P", 0.1298, 0.8634, 0.0434], ["As", 0.3768, 0.6242, 0.043], ["P", 0.6287, 0.3744, 0.0409], ["As", 0.8692, 0.1258, 0.0414], ["P", 0.6373, 0.8857, 0.0455], ["As", 0.8696, 0.6333, 0.0413], ["Ga", 0.9877, 0.2802, 0.0044], ["Ga", 0.2684, 0.9695, 0.9997], ["Ga", 0.9859, 0.7712, 0.9961], ["Ga", 0.2686, 0.4632, 0.0083], ["Ga", 0.4951, 0.2666, 0.9947], ["Ga", 0.7646, 0.9818, 0.9895], ["Ga", 0.4945, 0.7782, 0.0085], ["Ga", 0.7575, 0.4925, 0.9966], ["O", 0.1905, 0.9499, 0.7463], ["O", 0.2055, 0.6656, 0.4703], ["O", 0.4168, 0.8613, 0.6019], ["O", 0.9157, 0.9099, 0.9732], ["O", 0.8222, 0.0242, 0.6828], ["O", 0.4154, 0.5546, 0.9332], ["O", 0.9961, 0.6663, 0.9489], ["O", 0.1254, 0.4469, 0.8906], ["O", 0.1693, 0.1978, 0.7572], ["O", 0.9638, 0.8578, 0.6345], ["O", 0.6382, 0.1011, 0.7259], ["O", 0.824, 0.4154, 0.4654], ["Ta", 0.0338, 0.3897, 0.8417], ["O", 0.9242, 0.063, 0.496], ["O", 0.3832, 0.0396, 0.5319], ["O", 0.6469, 0.9687, 0.9468], ["O", 0.3841, 0.5717, 0.5979], ["Ta", 0.5601, 0.9531, 0.7379], ["O", 0.1664, 0.4877, 0.9628], ["O", 0.3654, 0.4522, 0.8607], ["Ta", 0.6891, 0.4823, 0.5032], ["O", 0.582, 0.1384, 0.5531], ["O", 0.552, 0.0507, 0.8834], ["Ta", 0.7666, 0.7518, 0.7464], ["O", 0.9243, 0.7826, 0.7463], ["O", 0.8875, 0.2348, 0.5592], ["O", 0.2494, 0.025, 0.6649], ["Ta", 0.8007, 0.1587, 0.7259], ["Ta", 0.0877, 0.7133, 0.5083], ["Ta", 0.3935, 0.6796, 0.751], ["O", 0.2002, 0.2449, 0.6444], ["Ta", 0.8007, 0.9154, 0.6405], ["Ta", 0.4799, 0.4243, 0.8209], ["O", 0.5881, 0.2089, 0.9518], ["O", 0.7862, 0.0389, 0.8639], ["Sc", 0.2989, 0.4087, 0.9165], ["O", 0.2811, 0.083, 0.8236], ["O", 0.5941, 0.5156, 0.8673], ["O", 0.4825, 0.9397, 0.6843], ["O", 0.9624, 0.1978, 0.7029], ["O", 0.647, 0.2744, 0.4804], ["Ta", 0.7664, 0.7923, 0.5432], ["O", 0.1187, 0.0466, 0.5471], ["O", 0.4806, 0.248, 0.8385], ["O", 0.5252, 0.4723, 0.4918], ["O", 0.9482, 0.7549, 0.5564], ["O", 0.8285, 0.1053, 0.9463], ["O", 0.7216, 0.2755, 0.8829], ["Ta", 0.2065, 0.3598, 0.7723], ["O", 0.7566, 0.3216, 0.7282], ["O", 0.836, 0.9552, 0.5725], ["O", 0.1412, 0.6443, 0.5627], ["Ta", 0.7852, 0.4697, 0.7594], ["O", 0.723, 0.6279, 0.5333], ["O", 0.9631, 0.3562, 0.6287], ["Ta", 0.517, 0.1804, 0.4995], ["Ta", 0.9246, 0.0644, 0.8337], ["O", 0.5258, 0.7676, 0.8844], ["O", 0.8807, 0.4252, 0.8067], ["O", 0.2679, 0.7418, 0.7819], ["O", 0.9611, 0.2335, 0.8443], ["O", 0.0219, 0.0364, 0.8864], ["O", 0.1519, 0.4007, 0.7165], ["Ta", 0.2391, 0.9822, 0.5099], ["O", 0.1664, 0.0897, 0.4641], ["Ta", 0.07, 0.5409, 0.6953], ["O", 0.9119, 0.4743, 0.8861], ["Ta", 0.3743, 0.5121, 0.6539], ["O", 0.5367, 0.7724, 0.7424], ["O", 0.7917, 0.8162, 0.4859], ["O", 0.4441, 0.994, 0.7754], ["O", 0.153, 0.9908, 0.9602], ["O", 0.3765, 0.1553, 0.7181], ["O", 0.7619, 0.6301, 0.7875], ["Ta", 0.557, 0.6136, 0.9168], ["O", 0.7587, 0.4962, 0.628], ["O", 0.3601, 0.9704, 0.8992], ["O", 0.4108, 0.3462, 0.6535], ["Ta", 0.6972, 0.6329, 0.6529], ["O", 0.0699, 0.8723, 0.4844], ["Sc", 0.7503, 0.4281, 0.8557], ["Ta", 0.9463, 0.0788, 0.5531], ["O", 0.9835, 0.5954, 0.4878], ["O", 0.0467, 0.2142, 0.9559], ["O", 0.8521, 0.1186, 0.7783], ["O", 0.6605, 0.6081, 0.4525], ["O", 0.3277, 0.766, 0.6961], ["O", 0.9285, 0.4946, 0.7255], ["O", 0.7444, 0.7516, 0.6082], ["Ta", 0.3509, 0.1826, 0.6611], ["O", 0.5371, 0.6116, 0.6536], ["O", 0.4614, 0.5776, 0.792], ["O", 0.9836, 0.6135, 0.645], ["O", 0.6845, 0.5365, 0.9478], ["O", 0.372, 0.3666, 0.7757], ["O", 0.2426, 0.8266, 0.5321], ["Ta", 0.3897, 0.1274, 0.8675], ["O", 0.7041, 0.3945, 0.553], ["O", 0.1155, 0.6681, 0.7244], ["O", 0.3202, 0.2282, 0.9048], ["O", 0.2078, 0.5305, 0.6529], ["Ta", 0.0436, 0.7284, 0.609], ["Sc", 0.3117, 0.7161, 0.5772], ["Ta", 0.8018, 0.3414, 0.6009], ["O", 0.2013, 0.7884, 0.6233], ["O", 0.3385, 0.9009, 0.4586], ["Ta", 0.6891, 0.1343, 0.9106], ["O", 0.7415, 0.7981, 0.6828], ["O", 0.5676, 0.7475, 0.9584], ["O", 0.0051, 0.9339, 0.8097], ["Ta", 0.0075, 0.0537, 0.9426], ["O", 0.4008, 0.8885, 0.9759], ["O", 0.3663, 0.3601, 0.9784], ["Ta", 0.0347, 0.2205, 0.6516], ["Ta", 0.5302, 0.9949, 0.5809], ["O", 0.4356, 0.1011, 0.6195], ["O", 0.3792, 0.546, 0.7131], ["O", 0.6136, 0.8744, 0.5467], ["Ta", 0.3378, 0.8856, 0.6575], ["O", 0.3708, 0.2464, 0.4799], ["O", 0.9128, 0.4194, 0.9763], ["O", 0.7079, 0.9011, 0.7658], ["O", 0.1014, 0.4833, 0.796], ["O", 0.5542, 0.0522, 0.4675], ["Sc", 0.098, 0.8126, 0.7701], ["Ta", 0.2827, 0.0728, 0.7641], ["Ta", 0.501, 0.8992, 0.9207], ["O", 0.7236, 0.5921, 0.7121], ["O", 0.6525, 0.412, 0.7982], ["Ta", 0.0133, 0.5064, 0.9358], ["O", 0.1744, 0.2996, 0.8285], ["O", 0.6488, 0.9818, 0.6213], ["O", 0.7312, 0.2382, 0.6336], ["O", 0.9897, 0.0989, 0.617]]}, "definitions": "The barrier for holes is the channel's valence edge less the insulator's, and that for electrons is the insulator's conduction edge less the channel's. By our own rule, the glass's valence edge passes over one filled level for every 20 anions, which in oxides usually puts it 0.2 to 0.7 eV under the highest, and with nitrogen can put it further. Its conduction edge passes over up to as many empty levels that are spread over fewer than ten atoms.", "run_times": ["r²SCAN and HSE06 on the channel's crystal in our DFT code (8 atoms): 49 s on 16 vCPUs (AMD EPYC).", "melt, quench and vibrations of the glass with PET-MAD, 6 runs (102 atoms): 1,667 to 2,326 s each on 4 vCPUs (AMD EPYC).", "r²SCAN relaxation of the glass in our DFT code, 6 runs (102 atoms): 134 to 610 s each on 16 vCPUs (AMD EPYC, Intel Xeon).", "levels of the glass in our DFT code, once with HSE06 and twice with dielectric-dependent PBE0, 6 runs (102 atoms): 219 to 523 s each on 16 vCPUs (AMD EPYC, Intel Xeon).", "melt and quench of the insulator on the channel with PET-MAD, 10 runs (222 atoms): 832 to 2,370 s each on 16 vCPUs (AMD EPYC).", "r²SCAN relaxation of the stack in our DFT code, 10 runs (222 atoms): 191 to 592 s each on 16 vCPUs (AMD EPYC, Intel Xeon)."]}